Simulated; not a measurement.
{"formula": "CsPuHCl6", "space_group": "P1", "property": "Bader charges", "method": {"name": "r²SCAN+U (U = 1 eV on Pu), with Bader's analysis of the density", "program": "our DFT code", "known_error": "In our tests on over 100 crystals, our DFT code's and VASP's mean charges of an element differed by 0.01 e in the median, and by about 0.3 e at most, in perchlorates, where our DFT code's match a calculation with all the electrons."}, "notes": ["Sites are numbered by element in the order of the structure's list, and are given only where an element's atoms differ by 0.05 e or more.", "A Bader charge is not an oxidation state: in a salt it's usually smaller, and in an alloy it also counts how the atoms share the space.", "Our own script averages the atoms' charges, and gives any maximum of the density on a bond between two like atoms of a non-metal or metalloid to those atoms.", "The values leave out spin–orbit coupling.", "The remaining notes are on the crystal's structure and ground state.", "r²SCAN+U can choose the wrong magnetic order, or give one to a crystal that really has none."], "caution": "The crystal's structure or ground state is in some doubt; see the notes after the results.", "structure": {"cell": {"a": 6.238, "b": 7.236, "c": 7.494, "alpha": 104.21, "beta": 90.55, "gamma": 112.37}, "sites": [["Cs", "1a", 0, 0, 0], ["Pu", "1a", 0.7733, 0.276, 0.5833], ["H", "1a", 0.3293, 0.5308, 0.5077], ["Cl", "1a", 0.0397, 0.486, 0.889], ["Cl", "1a", 0.1476, 0.5209, 0.4], ["Cl", "1a", 0.4916, 0.035, 0.7489], ["Cl", "1a", 0.5618, 0.1302, 0.2522], ["Cl", "1a", 0.5926, 0.556, 0.6639], ["Cl", "1a", 0.9846, 0.0306, 0.4962]], "relaxed_in": "r²SCAN+U (U = 1 eV on Pu)", "starting_structure": "a calculated one from the Alexandria database"}, "values": {"mean_charges_e": {"Cs": 0.9, "Pu": 2.29, "H": 0.41, "Cl": -0.6}, "charges_of_unlike_sites_e": {"Cl1": -0.64, "Cl2": -0.43, "Cl3": -0.63, "Cl4": -0.65, "Cl5": -0.62, "Cl6": -0.63}, "mean_basin_volumes_Å3": {"Cs": 39.3, "Pu": 18.4, "H": 3.1, "Cl": 34.4}}, "ground_state": {"method": "r²SCAN+U", "program": "our DFT code", "energy_above_hull_meV_per_atom": 39, "magnetic_order": "ferromagnetic", "kind_of_order_is_decided_in_this_method": false}, "notes_on_the_results": {"notes": ["The basins leave out 11% of the cell, where the density is under 0.001 electrons per bohr³.", "The remaining notes are on the crystal's structure and ground state.", "The ground state's moments on plutonium are the spins alone, without the orbital moments that spin–orbit coupling brings. The real moments on plutonium, and their order, may be quite different, or they may vanish.", "The magnetic order is undecided, since the lowest states are too close to rank with confidence."]}, "run_times": {"this_property": ["Our DFT code, r²SCAN+U single point with Bader charges (9 atoms, 144 k-points, spin-polarised): 51 s on 16 vCPUs (AMD EPYC)."]}}